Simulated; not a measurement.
{"formula": "Sr2Cu2TeSF2", "space_group": "P4mm", "property": "piezoelectric response", "method": {"name": "r²SCAN, from the Berry phases and stresses of strained cells, the Born charges and the vibrations at Γ, at 0 K", "program": "dft", "known_error": "In our tests of r²SCAN on three crystals like wurtzite, d₃₃ was 2 to 20% from the measured one, and a soft crystal's coefficients, or those whose electrons' and atoms' parts largely cancel, can be much further off."}, "notes": ["The coefficients are the independent ones of one domain, in Voigt's notation, with x along a and y in the plane of a and b. e is for a held strain, and d for a free crystal. Both change sign in the inverted crystal.", "The values leave out spin–orbit coupling.", "The remaining notes are on the crystal's structure and ground state.", "r²SCAN puts Cu's and Ag's filled d levels too high, so such a compound's gap is typically 0.6 to 1.1 eV too narrow, and can close.", "With spin–orbit coupling a gap in r²SCAN is usually too narrow, so it needn't be nearer the real one than the gap without."], "caution": "Some of these results are doubtful; see the notes after them.", "structure": {"cell": {"a": 4.077, "c": 9.024}, "sites": [["Sr", "1a", 0, 0, 0], ["Sr", "1b", 0.5, 0.5, 0.3121], ["Cu", "2c", 0.5, 0, 0.6976], ["Te", "1a", 0, 0, 0.5072], ["S", "1b", 0.5, 0.5, 0.8406], ["F", "2c", 0.5, 0, 0.1573]], "relaxed_in": "r²SCAN", "starting_structure": "a calculated one from the Open Quantum Materials Database"}, "values": {"largest_longitudinal_e_C_per_m2": 0.12, "largest_longitudinal_d_pC_per_N": 1.5, "largest_shear_d_pC_per_N": 2.1, "size_of_hydrostatic_d_pC_per_N": 1.3, "largest_longitudinal_g_mV_m_per_N": 14.8, "largest_thickness_coupling_k2_percent": 0.2, "largest_shear_thickness_coupling_k2_percent": 0.1, "largest_clamped_film_e31f_C_per_m2": 0.02, "largest_harvesting_figure_GPa": 0.0, "e_C_per_m2": {"e15": 0.05, "e31": 0.06, "e33": 0.12}, "d_pC_per_N": {"d15": 2.1, "d31": -0.1, "d33": 1.5}, "elastic_constants_GPa": {"C11": 129, "C12": 26.8, "C13": 47.9, "C33": 84.9, "C44": 23.9, "C66": 20.1}}, "ground_state": {"method": "r²SCAN", "program": "dft", "energy_above_hull_meV_per_atom": 39, "magnetic_order": "none"}, "notes_on_the_results": {"notes": ["The longitudinal e is largest in size along c, at +0.12 C/m². Of that, +0.09 comes from the electrons with the atoms held, and +0.03 from the atoms' shifts.", "A plate's most nearly longitudinal thickness vibration has a coupling k² of up to 0.2%, with the plate's normal along c. Along it, the static permittivity with the cell held is 11.8, and the stiffness against stretching is 85 GPa. A shear thickness vibration's k² is up to 0.1%, with the normal along any direction normal to c. Its motion is along (x, y, z) = (0.00, 0.00, 1.00) if the normal lies along x, with an e of 0.05 C/m² in size and a stiffness at zero field of 23.9 GPa. The static permittivity along that normal is 13.1.", "In a film that its substrate holds in the plane, the transverse coefficient e₃₁,f, which is the charge on its faces for a stretch in the plane, is up to 0.02 C/m² in size, with the film's normal along (x, y, z) = (0.50, 0.50, 0.71). The harvesting figure e₃₁,f²/ε is under 0.1 GPa.", "In size, the largest longitudinal d is 1.5 pC/N, along c. The largest voltage coefficient g of a plate with electrodes on its faces, which is d over the free crystal's permittivity, both along its normal, is 14.8 mV m/N, along c. The largest shear coefficient of any cut is 2.1 pC/N in size, with the field along any direction normal to c, and the shear in a plane that contains the field. The hydrostatic coefficient, which is the polarisation that an equal pressure on all sides gives, is 1.3 pC/N in size. For a field along the polar axis, in whichever sense gives the larger result, the least of the three principal strain coefficients is −0.1 pC/N. That is no further from zero than its error of 0.8 pC/N, so its sign isn't settled."]}, "run_times": {"this_property": ["r²SCAN DFPT Γ-point phonons, permittivity and Born charges with their ground state (8 atoms, 100 k-points, further k-points of its own for the field's response): 27 s on 16 vCPUs (Intel Xeon).", "r²SCAN single point with Berry-phase polarisation, 5 runs (8 atoms, 256 k-points): 24 to 55 s each on 4 vCPUs (Intel Xeon), summing to 3.4 min.", "Together these used 21 vCPU-minutes."]}}